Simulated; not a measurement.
{"formula": "Y3PdSi2", "space_group": "Pnma", "property": "relaxed structure and formation energy", "method": {"name": "r²SCAN", "program": "dft", "known_error": "On alloys and other crystals with few anions or none in our tests, it missed measured formation enthalpies by 0.05 eV per atom and volumes by 1.5% on average. Its competing phases and elements may have used any of our builds. Put on one zero, their energies agreed within 0.13 meV per atom in nine of ten, but about one magnetic run in fifty ended in another state."}, "notes": ["A learned potential took the relaxation's first steps, and DFT finished it. No distortion of lower symmetry was looked for, except any that an order of spins or orbitals brings, so the crystal may be unstable against one.", "In our tests the cohesive energies of 22 transition metals missed by 0.4 eV per atom on average, and a compound carries its elements' errors in proportion.", "The states at the Fermi level are averaged over about 0.1 eV.", "A label such as Y1 counts that element's sites, in the structure's order.", "The formation energy is relative to hcp Y (ferromagnetic in r²SCAN, unlike the real metal; the moments lower that metal by about 40 meV per Y atom), fcc Pd (ferromagnetic in r²SCAN, unlike the real metal; the moments lower that metal by about 10 meV per Pd atom) and diamond Si.", "Our list of phases has no other structure of this formula, so none was compared."], "structure": {"cell": {"a": 11.467, "b": 4.232, "c": 11.343}, "sites": [["Y", "4c", 0.0563, 0.25, 0.1248], ["Y", "4c", 0.2138, 0.25, 0.8053], ["Y", "4c", 0.378, 0.25, 0.0601], ["Pd", "4c", 0.1276, 0.25, 0.3696], ["Si", "4c", 0.3094, 0.25, 0.4989], ["Si", "4c", 0.4831, 0.25, 0.812]], "relaxed_in": "r²SCAN", "before_relaxation": {"source": "a calculated one from the Alexandria database", "space_group": "Pnma", "cell": {"a": 11.471, "b": 4.242, "c": 11.34}, "sites": [["Y", "4c", 0.0547, 0.25, 0.1248], ["Y", "4c", 0.2114, 0.25, 0.8074], ["Y", "4c", 0.3781, 0.25, 0.0625], ["Pd", "4c", 0.1297, 0.25, 0.3703], ["Si", "4c", 0.3109, 0.25, 0.5008], ["Si", "4c", 0.4827, 0.25, 0.812]]}}, "values": {"formation_energy_eV_per_atom": -0.902, "energy_above_hull_meV_per_atom": 5, "cohesive_energy_eV_per_atom": 5.2, "band_gap_eV": 0.0, "states_at_fermi_level_per_eV_per_atom": 0.41, "unenhanced_sommerfeld_coefficient_mJ_per_K2_per_mol_of_atoms": 0.96, "density_g_per_cm3": 5.18, "volume_Å3_per_atom": 22.94, "magnetic_order": "antiferromagnetic", "kind_of_order_is_decided_in_this_method": true, "net_moment_μB_per_formula_unit": 0.0, "dimensions_of_bonding": 3, "is_polar": false, "nearest_neighbours_Å": {"Pd–Si": 2.55, "Y–Pd": 2.88}, "neighbours": {"Y1": "1 Pd at 2.90 Å, 5 Si (2 at 2.98, 2 at 3.03 and 1 at 3.16 Å) and 5 Y (3 at 3.76 and 2 at 3.83 Å)", "Y2": "2 Pd at 2.88 Å, 5 Si (4 at 2.96 to 3.09 and 1 at 3.64 Å) and 3 Y (1 at 3.45 and 2 at 3.65 Å)", "Y3": "3 Pd (1 at 2.97 and 2 at 3.03 Å), 5 Si (2 at 3.02, 1 at 3.06 and 2 at 3.10 Å) and 6 Y (1 at 3.45, 2 at 3.65 and 3 at 3.76 Å)", "Pd": "3 Si at 2.55 Å and 6 Y at 2.88 to 3.03 Å", "Si1": "1 Pd at 2.55 Å and 8 Y (7 at 2.98 to 3.16 and 1 at 3.64 Å)", "Si2": "2 Pd at 2.55 Å (112° apart) and 7 Y at 2.96 to 3.09 Å"}, "lowest_mixture_of_other_formulas": [{"formula": "YSi", "space_group": "Cmcm", "share_of_atoms": 0.667, "formation_energy_eV_per_atom": -0.9, "structure_is_from": "the Materials Project"}, {"formula": "YPd", "space_group": "Cmcm", "share_of_atoms": 0.333, "formation_energy_eV_per_atom": -0.921, "structure_is_from": "the Materials Project"}], "energy_above_that_mixture_meV_per_atom": 5}, "notes_on_the_results": {"notes": ["The hull is built from a list of measured and predicted phases of these elements, in the same method. Most of those were relaxed by a learned potential and then loosely by DFT, which in a few left the potential's cell as it was. Unlike the crystal, the competing phases and elements weren't searched for opposed orders of spins that no one atom holds, which could lower some of them.", "The relaxed crystal is itself among the listed phases, one from Alexandria.", "Each spin is spread over several atoms or lies between them. The spin density's absolute value adds up to 0.76 μB per formula unit, and the moments within atomic spheres, without their signs, to 0.21. The state that counts as parallel spins has a net moment of 0.81 μB per formula unit. DFT often gives a metal weak moments that the real one lacks, so this one's may not be real."]}, "run_times": {"relaxation_and_ground_state": ["The learned potential PET-MAD, first guess at the structure, which DFT may not use (24 atoms): 13 s on 4 vCPUs (Intel Xeon).", "r²SCAN single point (24 atoms, 20 k-points, spin-polarised): 56 s on 4 vCPUs (AMD EPYC).", "r²SCAN single point, 13 runs: from 10 s (24 atoms, 81 k-points, light settings) to 44 s (24 atoms, 144 k-points, spin-polarised) on 16 vCPUs (AMD EPYC), summing to 5.4 min.", "r²SCAN relaxation, 2 runs (24 atoms, 84 k-points, 5 steps): 32 s and 51 s (spin-polarised) on 16 vCPUs (AMD EPYC).", "r²SCAN single point, 28 runs (spin-polarised): from 25 s (24 atoms, 32 k-points, light settings) to 8.0 min (48 atoms, 96 k-points) on 16 vCPUs (Intel Xeon), summing to 48 min.", "r²SCAN single point with band energies (24 atoms, 144 k-points, bands at 94 k-points, spin-polarised): 3.1 min on 16 vCPUs (Intel Xeon).", "Together these used 16 vCPU-hours."]}}